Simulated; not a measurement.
{"guest": "Co", "face": "Ir(100)", "about": "Co in place of Ir, from the face inwards. That bears on whether it gathers at the face of a growing film of Ir, or is buried in it. The real clean face rebuilds into a denser layer, for which this cell has no room.", "method": "Plane-wave PAW DFT in VASP 6.6.1, with its usual datasets at 450 eV. rev-vdW-DF2 made the structures, from the proposals of the learned potential PET-MAD. RPBE, BEEF-vdW and r²SCAN+rVV10 are single points on those, with all lengths scaled to each one's own lattice. The face is an ideal one, in a small cell with no other defect, and energies are electronic unless they say otherwise. The slab is Ir48, 9.6 Å thick with its lowest 16 atoms held, in a cell of 0.60 nm² by 23.2 Å. Its k-mesh is 3×3 for structures and 5×5 for energies, which are extrapolated from a Gaussian smearing of 0.2 eV, and have a dipole correction. The guest's runs have spin, starting with a moment on the guest or from another method's orbitals, and rev-vdW-DF2's nonlocal term has its form for spin. Against rev-vdW-DF2's, lengths are +0.7% in RPBE, +0.6% in BEEF-vdW, -0.4% in r²SCAN+rVV10. The guest is counted from ferromagnetic solid Co, and the atom that it replaces from solid Ir.", "search": "One Ir atom was replaced in each of 3 of its planes. At each site, PET-MAD relaxed 32 starts up to 1.5 Å off the site, and DFT the lowest one or two that stayed within 2.4 Å of it and left the other atoms on theirs. Any structure in which whole planes of the film had slid was set aside, even if lower, since these values are for the unfaulted film. The guest may be lower between the atoms, on top of the face, or where a neighbour has filled the site, none of which is sought here, and nor is any barrier.", "known_errors": ["Our check against measurements, mostly quoted ones, had only lone atoms in pure metals, with no halogen and only two on a lattice site. It added the interstitials' zero-point energies. For the deepest H's energy against the enthalpy of solution in the bulk, in 14 cases (H), rev-vdW-DF2 was off by a mean 0.11 eV (24% of their mean size), and by 21% in the changes between them, which met our mark. The first figure is 42% in RPBE, 52% in BEEF-vdW and 23% in r²SCAN+rVV10. For the face's state against the deepest, beside the enthalpy of segregation, in 15 cases (C, S, Si and H), rev-vdW-DF2 was off by a mean 0.29 eV (23% of their mean size), and by 56% in the changes between them, which missed our mark. The first figure is 25% in RPBE, 25% in BEEF-vdW and 30% in r²SCAN+rVV10. Those on a lattice site were off by 0.70 eV (50%) and 0.75 eV (79%), against measurements that we had marked beforehand as weak.", "In random samples, the differences between a case's states and tops moved by a mean 0.01 eV (1% of their mean size) and at most 0.10 eV, in 174 cases, with two more k-points each way in rev-vdW-DF2. Lone atoms' formation energies then moved by a mean 0.01 eV (1% of their mean size) and at most 0.14 eV, in 171 cases. The Bader charges' grid wasn't tested.", "Our DFT code, a second code with its own datasets, differed on the energies between states and tops by a mean 0.02 eV (1% of their mean size) and at most 0.14 eV, in 122 cases, and in r²SCAN+rVV10 by a mean 0.02 eV (1% of their mean size) and at most 0.15 eV, in 122 cases. It didn't repeat the formation energies.", "On lattice sites, a larger slab moved those differences in rev-vdW-DF2 by a mean 0.11 eV (13% of their mean size) and at most 0.53 eV, in 18 cases, and the formation energies by a mean 0.09 eV (5% of their mean size) and at most 0.59 eV, in 20 cases.", "Between the atoms, a larger slab moved those differences in rev-vdW-DF2 by a mean 0.08 eV (4% of their mean size) and at most 0.37 eV, in 9 cases, and the formation energies by a mean 0.05 eV (4% of their mean size) and at most 0.20 eV, in 9 cases.", "With three times the starts, on the same potential, 1 of 119 states and 1 of 15 tops were new or over 0.05 eV lower."], "sites": [{"site_under_the_outermost_atoms_Å": 0.0, "the_guest_lies": "in the site", "formation_energy_eV": {"rev-vdW-DF2": 0.05, "RPBE": 0.02, "BEEF-vdW": 0.05, "r²SCAN+rVV10": -0.06, "range": "0.11 eV, of values near zero", "signs": "differ"}, "energy_over_that_at_3.8_Å_eV": {"rev-vdW-DF2": -0.15, "RPBE": -0.12, "BEEF-vdW": -0.14, "r²SCAN+rVV10": -0.23, "range": "0.11 eV, 69% of their mean size", "signs": "agree"}, "in_rev-vdW-DF2": {"move_off_the_site_Å": 0.08, "height_over_the_clean_face's_outermost_atoms_Å": -0.08, "nearest_neighbours_Å": {"Ir": [2.58, 2.58, 2.58, 2.58, 2.74, 2.74, 2.74, 2.74]}, "bader_charge_e": 0.36, "largest_move_of_a_film_atom_Å": 0.02, "change_of_the_cell's_moment_μB": 1.3, "it_and_its_neighbours_Å": "Co 0.00 0.00 -0.08; Ir 0.00 1.91 -1.81; Ir 0.00 -1.91 -1.81; Ir 1.91 0.00 -1.81; Ir -1.91 0.00 -1.81; Ir -1.93 1.93 -0.01; Ir 1.93 1.93 -0.01; Ir -1.93 -1.93 -0.01; Ir 1.93 -1.93 -0.01"}}, {"site_under_the_outermost_atoms_Å": 1.8, "the_guest_lies": "in the site", "formation_energy_eV": {"rev-vdW-DF2": 0.11, "RPBE": 0.06, "BEEF-vdW": 0.09, "r²SCAN+rVV10": 0.08, "range": "0.05 eV, of values near zero", "signs": "agree"}, "energy_over_that_at_3.8_Å_eV": {"rev-vdW-DF2": -0.09, "RPBE": -0.07, "BEEF-vdW": -0.09, "r²SCAN+rVV10": -0.09, "range": "0.02 eV, of values near zero", "signs": "agree"}, "in_rev-vdW-DF2": {"move_off_the_site_Å": 0.04, "height_over_the_clean_face's_outermost_atoms_Å": -1.87, "nearest_neighbours_Å": {"Ir": [2.61, 2.61, 2.61, 2.61, 2.69, 2.7, 2.7, 2.7, 2.72, 2.72, 2.72, 2.72]}, "bader_charge_e": 0.43, "largest_move_of_a_film_atom_Å": 0.07, "change_of_the_cell's_moment_μB": 1.3, "it_and_its_neighbours_Å": "Co 0.00 0.00 -1.87; Ir 0.00 -1.88 -0.05; Ir 1.88 0.00 -0.05; Ir 0.00 1.88 -0.05; Ir -1.88 0.00 -0.05; Ir 0.00 1.92 -3.76; Ir -1.92 0.00 -3.76; Ir 1.92 0.00 -3.76; Ir 0.00 -1.92 -3.76; Ir -1.93 1.93 -1.84; Ir 1.93 1.93 -1.84; Ir -1.93 -1.93 -1.84; Ir 1.93 -1.93 -1.84"}}, {"site_under_the_outermost_atoms_Å": 3.8, "the_guest_lies": "in the site", "formation_energy_eV": {"rev-vdW-DF2": 0.2, "RPBE": 0.14, "BEEF-vdW": 0.19, "r²SCAN+rVV10": 0.17, "range": "0.06 eV, 34% of their mean size", "signs": "agree"}, "in_rev-vdW-DF2": {"move_off_the_site_Å": 0.02, "height_over_the_clean_face's_outermost_atoms_Å": -3.79, "nearest_neighbours_Å": {"Ir": [2.7, 2.7, 2.7, 2.7, 2.71, 2.71, 2.72, 2.72, 2.72, 2.72, 2.72, 2.72]}, "bader_charge_e": 0.39, "largest_move_of_a_film_atom_Å": 0.04, "change_of_the_cell's_moment_μB": 1.1, "it_and_its_neighbours_Å": "Co 0.00 0.00 -3.79; Ir -1.92 0.00 -5.69; Ir 0.00 1.92 -5.69; Ir 0.00 -1.92 -5.69; Ir 1.92 0.00 -5.69; Ir 0.00 -1.91 -1.86; Ir 1.91 0.00 -1.86; Ir -1.91 0.00 -1.86; Ir 0.00 1.91 -1.86; Ir -1.92 -1.92 -3.78; Ir 1.92 1.92 -3.78; Ir 1.92 -1.92 -3.78; Ir -1.92 1.92 -3.78"}}], "doubts": ["Some of these results are doubtful; see the notes after them."], "notes_on_the_results": {"doubts": ["The state at 1.8 Å has a moment in r²SCAN+rVV10 that differs from rev-vdW-DF2's by over 0.8 μB, so that method's structure may differ too."]}, "run_times": ["rev-vdW-DF2 single points on a crystal at several volumes in VASP, 2 runs (1 to 2 atoms): 359 to 432 s each on 16 vCPUs (AMD EPYC).", "RPBE single points on a crystal at several volumes in VASP, 2 runs (1 to 2 atoms): 35 to 76 s each on 16 vCPUs (AMD EPYC).", "BEEF-vdW single points on a crystal at several volumes in VASP, 2 runs (1 to 2 atoms): 226 to 399 s each on 16 vCPUs (AMD EPYC, Intel Xeon).", "r²SCAN+rVV10 single points on a crystal at several volumes in VASP, 2 runs (1 to 2 atoms): 80 to 214 s each on 16 vCPUs (AMD EPYC).", "a search with the learned potential PET-MAD, 4 runs (48 atoms): 39 to 94 s each on 16 vCPUs (AMD EPYC).", "rev-vdW-DF2 relaxation of a slab in VASP, with the learned potential PET-MAD choosing the steps, 5 runs (48 atoms): 438 to 1,530 s each on 16 vCPUs (AMD EPYC, Intel Xeon).", "rev-vdW-DF2 single point on a slab in VASP, with Bader's charges by critic2, 4 runs (48 atoms): 439 to 1,628 s each on 16 vCPUs (AMD EPYC, Intel Xeon).", "RPBE, BEEF-vdW and r²SCAN+rVV10 single points on a slab in VASP, 4 runs (48 atoms): 2,249 to 6,404 s each on 16 vCPUs (AMD EPYC, Intel Xeon).", "rev-vdW-DF2 test for spin in VASP (48 atoms): 1,022 s on 16 vCPUs (AMD EPYC)."]}